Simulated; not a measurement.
{"series": "On α-AlF₃(01-12) at its fivefold site, a reagent hands one CH₃ to one Al atom, and leaves with one of the surface's halogen atoms", "what_changes": "the reagent", "about": "These values are gathered from the members' own records, and the series may have further members that aren't given here. A pair of members is compared in the methods that have both. The methods disagree on it if two put it in opposite orders, each by more than any stated margin, and it's otherwise too close to tell if one is within that margin. Signs are counted likewise. A percentage is null where the mean size is within the margin. Agreement between methods doesn't show that they're right.", "quantities": [{"quantity": "the barrier from the lowest earlier minimum on the surface to the saddle, in eV", "methods_and_checks": ["A model of a step in thermal atomic layer etching. Materials and reagents are varied systematically, so this pair needn't be a known or workable etch. A star marks what is bound to the surface. Each gas is the one written molecule, though some would condense or form dimers, as those of Al and Ga do strongly. Plane-wave PAW DFT on slabs in the DFT code, with no zero-point terms. A learned potential proposed the structures, r²SCAN+rVV10 converged them, and any other method is a single point on those. This sort missed our check against the temperatures at which chlorosilanes begin to exchange Cl for F on fluoride powders, which tests only an order. Over 14 cases, the path's highest point over the free reagent in r²SCAN+rVV10 put 16 of 22 like pairs (73%) in the measured order, where the mark was 75% and chance gives 50%. No other reagent or sort of surface was tested. Si(CH₃)₄, which doesn't react, lay above SiCl₄ on 5 of the 5 fluorides that have both values, where the mark was 5 of 6. No single step's measured barrier was found. RPBE has no dispersion term, so can put a state that dispersion binds, as it does a large adsorbed molecule, far too high. The methods' agreement is therefore also counted without it. A search with twice the effort and another seed led DFT to a highest saddle or a product over 0.1 eV lower in 8 of 28 repeated cases (by up to 1.19 eV), and to another sort of outcome in 3. On bare oxides alone, it found a lower one in 4 of 7. "], "members": [{"member": "Al(CH₃)₃", "note": "F* + Al(CH₃)₃ → CH₃* + AlF(CH₃)₂. Al goes to a terminal F that isn't bonded to that Al atom. The path rises with no saddle."}, {"member": "AlCl(CH₃)₂", "note": "F* + AlCl(CH₃)₂ → CH₃* + AlFCl(CH₃). Al goes to a terminal F that isn't bonded to that Al atom. In r²SCAN+rVV10 this path's own products lie 2.6 eV above the saddle. ", "r²SCAN+rVV10": 0.48, "HSE06-D3(BJ)": 0.58, "rev-vdW-DF2": 0.57, "RPBE": 0.9, "ωB97M-V": 0.5}, {"member": "B(CH₃)₃", "note": "F* + B(CH₃)₃ → CH₃* + BF(CH₃)₂. B goes to a terminal F that isn't bonded to that Al atom. In r²SCAN+rVV10 this path's own products lie 1.3 eV above the saddle.", "r²SCAN+rVV10": 0.67, "HSE06-D3(BJ)": 0.67, "rev-vdW-DF2": 0.66, "RPBE": 0.81, "ωB97M-V": 0.7}, {"member": "Ga(CH₃)₃", "note": "F* + Ga(CH₃)₃ → CH₃* + GaF(CH₃)₂. Ga goes to a terminal F that isn't bonded to that Al atom. The path rises with no saddle."}, {"member": "In(CH₃)₃", "note": "F* + In(CH₃)₃ → CH₃* + InF(CH₃)₂. In goes to a terminal F that isn't bonded to that Al atom. In r²SCAN+rVV10 this path's own products lie 2.9 eV above the saddle.", "r²SCAN+rVV10": 0.47, "HSE06-D3(BJ)": 0.55, "rev-vdW-DF2": 0.57, "RPBE": 0.83, "ωB97M-V": 0.46}, {"member": "Si(CH₃)₄", "note": "F* + Si(CH₃)₄ → CH₃* + SiF(CH₃)₃. Si goes to a terminal F that isn't bonded to that Al atom. In r²SCAN+rVV10 this path's own products lie 0.9 eV above the saddle.", "r²SCAN+rVV10": 1.27, "HSE06-D3(BJ)": 1.32, "rev-vdW-DF2": 1.18, "RPBE": 1.32, "ωB97M-V": 1.2}, {"member": "Zn(CH₃)₂", "note": "F* + Zn(CH₃)₂ → CH₃* + ZnF(CH₃). Zn goes to a terminal F that isn't bonded to that Al atom. The path rises with no saddle."}], "agreement": {"margin": 0.03, "all methods but RPBE": {"on_each_member's_sign": {"agree": 4, "disagree": 0}, "on_each_pair's_order": {"agree": 5, "disagree": 0, "too_close_to_tell": 1}}, "all methods": {"on_each_member's_sign": {"agree": 4, "disagree": 0}, "on_each_pair's_order": {"agree": 3, "disagree": 1, "too_close_to_tell": 2}}, "HSE06-D3(BJ) against r²SCAN+rVV10": {"on_each_member's_sign": {"agree": 4, "disagree": 0}, "on_each_pair's_order": {"agree": 5, "disagree": 0, "too_close_to_tell": 1}, "mean_difference": 0.0575, "mean_absolute_difference_as_percent_of_the_mean_size": 8.0, "mean_absolute_difference_in_changes_between_members_as_percent_of_their_mean_size": 12.7}, "rev-vdW-DF2 against r²SCAN+rVV10": {"on_each_member's_sign": {"agree": 4, "disagree": 0}, "on_each_pair's_order": {"agree": 5, "disagree": 0, "too_close_to_tell": 1}, "mean_difference": 0.0225, "mean_absolute_difference_as_percent_of_the_mean_size": 10.0, "mean_absolute_difference_in_changes_between_members_as_percent_of_their_mean_size": 25.9}, "ωB97M-V against r²SCAN+rVV10": {"on_each_member's_sign": {"agree": 4, "disagree": 0}, "on_each_pair's_order": {"agree": 5, "disagree": 0, "too_close_to_tell": 1}, "mean_difference": -0.0075, "mean_absolute_difference_as_percent_of_the_mean_size": 4.5, "mean_absolute_difference_in_changes_between_members_as_percent_of_their_mean_size": 12.7}, "RPBE against r²SCAN+rVV10": {"on_each_member's_sign": {"agree": 4, "disagree": 0}, "on_each_pair's_order": {"agree": 3, "disagree": 1, "too_close_to_tell": 2}, "mean_difference": 0.243, "mean_absolute_difference_as_percent_of_the_mean_size": 33.6, "mean_absolute_difference_in_changes_between_members_as_percent_of_their_mean_size": 51.4}}}, {"quantity": "the largest rise on the whole way from the reactants to the products, any desorption included, in eV", "methods_and_checks": ["A model of a step in thermal atomic layer etching. Materials and reagents are varied systematically, so this pair needn't be a known or workable etch. A star marks what is bound to the surface. Each gas is the one written molecule, though some would condense or form dimers, as those of Al and Ga do strongly. Plane-wave PAW DFT on slabs in the DFT code, with no zero-point terms. A learned potential proposed the structures, r²SCAN+rVV10 converged them, and any other method is a single point on those. This sort missed our check against the temperatures at which chlorosilanes begin to exchange Cl for F on fluoride powders, which tests only an order. Over 14 cases, the path's highest point over the free reagent in r²SCAN+rVV10 put 16 of 22 like pairs (73%) in the measured order, where the mark was 75% and chance gives 50%. No other reagent or sort of surface was tested. Si(CH₃)₄, which doesn't react, lay above SiCl₄ on 5 of the 5 fluorides that have both values, where the mark was 5 of 6. No single step's measured barrier was found. RPBE has no dispersion term, so can put a state that dispersion binds, as it does a large adsorbed molecule, far too high. The methods' agreement is therefore also counted without it. A search with twice the effort and another seed led DFT to a highest saddle or a product over 0.1 eV lower in 8 of 28 repeated cases (by up to 1.19 eV), and to another sort of outcome in 3. On bare oxides alone, it found a lower one in 4 of 7. "], "members": [{"member": "Al(CH₃)₃", "note": "F* + Al(CH₃)₃ → CH₃* + AlF(CH₃)₂. Al goes to a terminal F that isn't bonded to that Al atom. In r²SCAN+rVV10 it is the leaving molecule's desorption (with any later settling of the surface), after the exchange, from the most strongly bound state that a separate search found, into which no path was calculated. Along the path alone it's 2.66 eV. No saddle was found on its path. Its own record lists a doubt.", "r²SCAN+rVV10": 3.14, "HSE06-D3(BJ)": 2.98, "rev-vdW-DF2": 2.73, "RPBE": 1.86, "ωB97M-V": 3.04}, {"member": "AlCl(CH₃)₂", "note": "F* + AlCl(CH₃)₂ → CH₃* + AlFCl(CH₃). Al goes to a terminal F that isn't bonded to that Al atom. In r²SCAN+rVV10 this path's own products lie 2.6 eV above the saddle. In r²SCAN+rVV10 it is the leaving molecule's desorption (with any later settling of the surface), after the exchange, from the most strongly bound state that a separate search found, into which no path was calculated. Along the path alone it's 3.09 eV. ", "r²SCAN+rVV10": 3.19, "HSE06-D3(BJ)": 3.01, "rev-vdW-DF2": 2.69, "RPBE": 1.93, "ωB97M-V": 3.07}, {"member": "B(CH₃)₃", "note": "F* + B(CH₃)₃ → CH₃* + BF(CH₃)₂. B goes to a terminal F that isn't bonded to that Al atom. In r²SCAN+rVV10 this path's own products lie 1.3 eV above the saddle.", "r²SCAN+rVV10": 1.99, "HSE06-D3(BJ)": 1.84, "rev-vdW-DF2": 1.71, "RPBE": 1.26, "ωB97M-V": 1.9}, {"member": "Ga(CH₃)₃", "note": "F* + Ga(CH₃)₃ → CH₃* + GaF(CH₃)₂. Ga goes to a terminal F that isn't bonded to that Al atom. In r²SCAN+rVV10 it is the leaving molecule's desorption (with any later settling of the surface), after the exchange, from the most strongly bound state that a separate search found, into which no path was calculated. Along the path alone it's 2.97 eV. No saddle was found on its path. Its own record lists a doubt.", "r²SCAN+rVV10": 3.17, "HSE06-D3(BJ)": 3.0, "rev-vdW-DF2": 2.77, "RPBE": 1.88, "ωB97M-V": 3.09}, {"member": "In(CH₃)₃", "note": "F* + In(CH₃)₃ → CH₃* + InF(CH₃)₂. In goes to a terminal F that isn't bonded to that Al atom. In r²SCAN+rVV10 this path's own products lie 2.9 eV above the saddle.", "r²SCAN+rVV10": 3.41, "HSE06-D3(BJ)": 3.27, "rev-vdW-DF2": 2.98, "RPBE": 2.06, "ωB97M-V": 3.3}, {"member": "Si(CH₃)₄", "note": "F* + Si(CH₃)₄ → CH₃* + SiF(CH₃)₃. Si goes to a terminal F that isn't bonded to that Al atom. In r²SCAN+rVV10 this path's own products lie 0.9 eV above the saddle.", "r²SCAN+rVV10": 2.14, "HSE06-D3(BJ)": 2.1, "rev-vdW-DF2": 1.88, "RPBE": 1.45, "ωB97M-V": 2.04}, {"member": "Zn(CH₃)₂", "note": "F* + Zn(CH₃)₂ → CH₃* + ZnF(CH₃). Zn goes to a terminal F that isn't bonded to that Al atom. No saddle was found on its path.", "r²SCAN+rVV10": 2.87, "HSE06-D3(BJ)": 2.75, "rev-vdW-DF2": 2.45, "RPBE": 1.82, "ωB97M-V": 2.75}], "agreement": {"margin": 0.03, "all methods but RPBE": {"on_each_member's_sign": {"agree": 7, "disagree": 0}, "on_each_pair's_order": {"agree": 18, "disagree": 1, "too_close_to_tell": 2}}, "all methods": {"on_each_member's_sign": {"agree": 7, "disagree": 0}, "on_each_pair's_order": {"agree": 18, "disagree": 2, "too_close_to_tell": 1}}, "HSE06-D3(BJ) against r²SCAN+rVV10": {"on_each_member's_sign": {"agree": 7, "disagree": 0}, "on_each_pair's_order": {"agree": 18, "disagree": 0, "too_close_to_tell": 3}, "mean_difference": -0.137, "mean_absolute_difference_as_percent_of_the_mean_size": 4.8, "mean_absolute_difference_in_changes_between_members_as_percent_of_their_mean_size": 8.1}, "rev-vdW-DF2 against r²SCAN+rVV10": {"on_each_member's_sign": {"agree": 7, "disagree": 0}, "on_each_pair's_order": {"agree": 18, "disagree": 1, "too_close_to_tell": 2}, "mean_difference": -0.386, "mean_absolute_difference_as_percent_of_the_mean_size": 13.6, "mean_absolute_difference_in_changes_between_members_as_percent_of_their_mean_size": 15.6}, "ωB97M-V against r²SCAN+rVV10": {"on_each_member's_sign": {"agree": 7, "disagree": 0}, "on_each_pair's_order": {"agree": 18, "disagree": 0, "too_close_to_tell": 3}, "mean_difference": -0.103, "mean_absolute_difference_as_percent_of_the_mean_size": 3.6, "mean_absolute_difference_in_changes_between_members_as_percent_of_their_mean_size": 2.9}, "RPBE against r²SCAN+rVV10": {"on_each_member's_sign": {"agree": 7, "disagree": 0}, "on_each_pair's_order": {"agree": 19, "disagree": 0, "too_close_to_tell": 2}, "mean_difference": -1.09, "mean_absolute_difference_as_percent_of_the_mean_size": 38.4, "mean_absolute_difference_in_changes_between_members_as_percent_of_their_mean_size": 50.0}}}, {"quantity": "the saddle's energy from the gas, in eV", "methods_and_checks": ["A model of a step in thermal atomic layer etching. Materials and reagents are varied systematically, so this pair needn't be a known or workable etch. A star marks what is bound to the surface. Each gas is the one written molecule, though some would condense or form dimers, as those of Al and Ga do strongly. Plane-wave PAW DFT on slabs in the DFT code, with no zero-point terms. A learned potential proposed the structures, r²SCAN+rVV10 converged them, and any other method is a single point on those. This sort missed our check against the temperatures at which chlorosilanes begin to exchange Cl for F on fluoride powders, which tests only an order. Over 14 cases, the path's highest point over the free reagent in r²SCAN+rVV10 put 16 of 22 like pairs (73%) in the measured order, where the mark was 75% and chance gives 50%. No other reagent or sort of surface was tested. Si(CH₃)₄, which doesn't react, lay above SiCl₄ on 5 of the 5 fluorides that have both values, where the mark was 5 of 6. No single step's measured barrier was found. RPBE has no dispersion term, so can put a state that dispersion binds, as it does a large adsorbed molecule, far too high. The methods' agreement is therefore also counted without it. A search with twice the effort and another seed led DFT to a highest saddle or a product over 0.1 eV lower in 8 of 28 repeated cases (by up to 1.19 eV), and to another sort of outcome in 3. On bare oxides alone, it found a lower one in 4 of 7. "], "members": [{"member": "Al(CH₃)₃", "note": "F* + Al(CH₃)₃ → CH₃* + AlF(CH₃)₂. Al goes to a terminal F that isn't bonded to that Al atom. The path rises with no saddle."}, {"member": "AlCl(CH₃)₂", "note": "F* + AlCl(CH₃)₂ → CH₃* + AlFCl(CH₃). Al goes to a terminal F that isn't bonded to that Al atom. In r²SCAN+rVV10 this path's own products lie 2.6 eV above the saddle. ", "r²SCAN+rVV10": -1.72, "HSE06-D3(BJ)": -1.55, "rev-vdW-DF2": -1.32, "RPBE": -0.1, "ωB97M-V": -1.64}, {"member": "B(CH₃)₃", "note": "F* + B(CH₃)₃ → CH₃* + BF(CH₃)₂. B goes to a terminal F that isn't bonded to that Al atom. In r²SCAN+rVV10 this path's own products lie 1.3 eV above the saddle.", "r²SCAN+rVV10": -0.07, "HSE06-D3(BJ)": 0.04, "rev-vdW-DF2": 0.11, "RPBE": 1.06, "ωB97M-V": 0.0}, {"member": "Ga(CH₃)₃", "note": "F* + Ga(CH₃)₃ → CH₃* + GaF(CH₃)₂. Ga goes to a terminal F that isn't bonded to that Al atom. The path rises with no saddle."}, {"member": "In(CH₃)₃", "note": "F* + In(CH₃)₃ → CH₃* + InF(CH₃)₂. In goes to a terminal F that isn't bonded to that Al atom. In r²SCAN+rVV10 this path's own products lie 2.9 eV above the saddle.", "r²SCAN+rVV10": -1.43, "HSE06-D3(BJ)": -1.19, "rev-vdW-DF2": -1.02, "RPBE": 0.27, "ωB97M-V": -1.31}, {"member": "Si(CH₃)₄", "note": "F* + Si(CH₃)₄ → CH₃* + SiF(CH₃)₃. Si goes to a terminal F that isn't bonded to that Al atom. In r²SCAN+rVV10 this path's own products lie 0.9 eV above the saddle.", "r²SCAN+rVV10": 0.33, "HSE06-D3(BJ)": 0.43, "rev-vdW-DF2": 0.44, "RPBE": 1.45, "ωB97M-V": 0.31}, {"member": "Zn(CH₃)₂", "note": "F* + Zn(CH₃)₂ → CH₃* + ZnF(CH₃). Zn goes to a terminal F that isn't bonded to that Al atom. The path rises with no saddle."}], "agreement": {"margin": 0.03, "all methods but RPBE": {"on_each_member's_sign": {"agree": 3, "disagree": 1}, "on_each_pair's_order": {"agree": 6, "disagree": 0}}, "all methods": {"on_each_member's_sign": {"agree": 2, "disagree": 2}, "on_each_pair's_order": {"agree": 6, "disagree": 0}}, "HSE06-D3(BJ) against r²SCAN+rVV10": {"on_each_member's_sign": {"agree": 3, "disagree": 1}, "on_each_pair's_order": {"agree": 6, "disagree": 0}, "mean_difference": 0.155, "mean_absolute_difference_as_percent_of_the_mean_size": 17.5, "mean_absolute_difference_in_changes_between_members_as_percent_of_their_mean_size": 6.4}, "rev-vdW-DF2 against r²SCAN+rVV10": {"on_each_member's_sign": {"agree": 3, "disagree": 1}, "on_each_pair's_order": {"agree": 6, "disagree": 0}, "mean_difference": 0.275, "mean_absolute_difference_as_percent_of_the_mean_size": 31.0, "mean_absolute_difference_in_changes_between_members_as_percent_of_their_mean_size": 14.9}, "ωB97M-V against r²SCAN+rVV10": {"on_each_member's_sign": {"agree": 3, "disagree": 0, "too_close_to_tell": 1}, "on_each_pair's_order": {"agree": 6, "disagree": 0}, "mean_difference": 0.0625, "mean_absolute_difference_as_percent_of_the_mean_size": 8.2, "mean_absolute_difference_in_changes_between_members_as_percent_of_their_mean_size": 5.7}, "RPBE against r²SCAN+rVV10": {"on_each_member's_sign": {"agree": 2, "disagree": 2}, "on_each_pair's_order": {"agree": 6, "disagree": 0}, "mean_difference": 1.39, "mean_absolute_difference_as_percent_of_the_mean_size": 156.9, "mean_absolute_difference_in_changes_between_members_as_percent_of_their_mean_size": 29.7}}}, {"quantity": "the adsorption energy, in eV", "methods_and_checks": ["A model of a step in thermal atomic layer etching. Materials and reagents are varied systematically, so this pair needn't be a known or workable etch. A star marks what is bound to the surface. Each gas is the one written molecule, though some would condense or form dimers, as those of Al and Ga do strongly. Plane-wave PAW DFT on slabs in the DFT code, with no zero-point terms. A learned potential proposed the structures, r²SCAN+rVV10 converged them, and any other method is a single point on those. This sort missed our check against the temperatures at which chlorosilanes begin to exchange Cl for F on fluoride powders, which tests only an order. Over 14 cases, the path's highest point over the free reagent in r²SCAN+rVV10 put 16 of 22 like pairs (73%) in the measured order, where the mark was 75% and chance gives 50%. No other reagent or sort of surface was tested. Si(CH₃)₄, which doesn't react, lay above SiCl₄ on 5 of the 5 fluorides that have both values, where the mark was 5 of 6. No single step's measured barrier was found. RPBE has no dispersion term, so can put a state that dispersion binds, as it does a large adsorbed molecule, far too high. The methods' agreement is therefore also counted without it. A search with twice the effort and another seed led DFT to a highest saddle or a product over 0.1 eV lower in 8 of 28 repeated cases (by up to 1.19 eV), and to another sort of outcome in 3. On bare oxides alone, it found a lower one in 4 of 7. "], "members": [{"member": "Al(CH₃)₃", "note": "F* + Al(CH₃)₃ → CH₃* + AlF(CH₃)₂. The gas is bound as an adduct, by its Al to the surface's F. Its own record lists a doubt.", "r²SCAN+rVV10": -1.95, "HSE06-D3(BJ)": -1.83, "rev-vdW-DF2": -1.63, "RPBE": -0.65, "ωB97M-V": -1.87}, {"member": "AlCl(CH₃)₂", "note": "F* + AlCl(CH₃)₂ → CH₃* + AlFCl(CH₃). The gas is bound as an adduct, by its Al to the surface's F.", "r²SCAN+rVV10": -2.2, "HSE06-D3(BJ)": -2.12, "rev-vdW-DF2": -1.89, "RPBE": -1.0, "ωB97M-V": -2.14}, {"member": "B(CH₃)₃", "note": "F* + B(CH₃)₃ → CH₃* + BF(CH₃)₂.", "r²SCAN+rVV10": -0.74, "HSE06-D3(BJ)": -0.63, "rev-vdW-DF2": -0.55, "RPBE": 0.25, "ωB97M-V": -0.71}, {"member": "Ga(CH₃)₃", "note": "F* + Ga(CH₃)₃ → CH₃* + GaF(CH₃)₂. The gas is bound as an adduct, by its Ga to the surface's F. Its own record lists a doubt.", "r²SCAN+rVV10": -1.49, "HSE06-D3(BJ)": -1.35, "rev-vdW-DF2": -1.21, "RPBE": -0.2, "ωB97M-V": -1.39}, {"member": "In(CH₃)₃", "note": "F* + In(CH₃)₃ → CH₃* + InF(CH₃)₂. The gas is bound as an adduct, by its In to the surface's F.", "r²SCAN+rVV10": -1.9, "HSE06-D3(BJ)": -1.73, "rev-vdW-DF2": -1.59, "RPBE": -0.56, "ωB97M-V": -1.77}, {"member": "Si(CH₃)₄", "note": "F* + Si(CH₃)₄ → CH₃* + SiF(CH₃)₃.", "r²SCAN+rVV10": -0.94, "HSE06-D3(BJ)": -0.89, "rev-vdW-DF2": -0.74, "RPBE": 0.13, "ωB97M-V": -0.89}, {"member": "Zn(CH₃)₂", "note": "F* + Zn(CH₃)₂ → CH₃* + ZnF(CH₃). The gas is bound as an adduct, by its Zn to the surface's F.", "r²SCAN+rVV10": -1.16, "HSE06-D3(BJ)": -1.06, "rev-vdW-DF2": -0.86, "RPBE": -0.1, "ωB97M-V": -1.09}], "agreement": {"margin": 0.03, "all methods but RPBE": {"on_each_member's_sign": {"agree": 7, "disagree": 0}, "on_each_pair's_order": {"agree": 21, "disagree": 0}}, "all methods": {"on_each_member's_sign": {"agree": 5, "disagree": 2}, "on_each_pair's_order": {"agree": 21, "disagree": 0}}, "HSE06-D3(BJ) against r²SCAN+rVV10": {"on_each_member's_sign": {"agree": 7, "disagree": 0}, "on_each_pair's_order": {"agree": 21, "disagree": 0}, "mean_difference": 0.11, "mean_absolute_difference_as_percent_of_the_mean_size": 7.4, "mean_absolute_difference_in_changes_between_members_as_percent_of_their_mean_size": 7.0}, "rev-vdW-DF2 against r²SCAN+rVV10": {"on_each_member's_sign": {"agree": 7, "disagree": 0}, "on_each_pair's_order": {"agree": 21, "disagree": 0}, "mean_difference": 0.273, "mean_absolute_difference_as_percent_of_the_mean_size": 18.4, "mean_absolute_difference_in_changes_between_members_as_percent_of_their_mean_size": 9.0}, "ωB97M-V against r²SCAN+rVV10": {"on_each_member's_sign": {"agree": 7, "disagree": 0}, "on_each_pair's_order": {"agree": 21, "disagree": 0}, "mean_difference": 0.0743, "mean_absolute_difference_as_percent_of_the_mean_size": 5.0, "mean_absolute_difference_in_changes_between_members_as_percent_of_their_mean_size": 5.9}, "RPBE against r²SCAN+rVV10": {"on_each_member's_sign": {"agree": 5, "disagree": 2}, "on_each_pair's_order": {"agree": 21, "disagree": 0}, "mean_difference": 1.18, "mean_absolute_difference_as_percent_of_the_mean_size": 79.5, "mean_absolute_difference_in_changes_between_members_as_percent_of_their_mean_size": 24.5}}}, {"quantity": "the reaction energy, in eV", "methods_and_checks": ["A model of a step in thermal atomic layer etching. Materials and reagents are varied systematically, so this pair needn't be a known or workable etch. A star marks what is bound to the surface. Each gas is the one written molecule, though some would condense or form dimers, as those of Al and Ga do strongly. Plane-wave PAW DFT on slabs in the DFT code, with no zero-point terms. A learned potential proposed the structures, r²SCAN+rVV10 converged them, and any other method is a single point on those. This sort missed our check against the temperatures at which chlorosilanes begin to exchange Cl for F on fluoride powders, which tests only an order. Over 14 cases, the path's highest point over the free reagent in r²SCAN+rVV10 put 16 of 22 like pairs (73%) in the measured order, where the mark was 75% and chance gives 50%. No other reagent or sort of surface was tested. Si(CH₃)₄, which doesn't react, lay above SiCl₄ on 5 of the 5 fluorides that have both values, where the mark was 5 of 6. No single step's measured barrier was found. RPBE has no dispersion term, so can put a state that dispersion binds, as it does a large adsorbed molecule, far too high. The methods' agreement is therefore also counted without it. A search with twice the effort and another seed led DFT to a highest saddle or a product over 0.1 eV lower in 8 of 28 repeated cases (by up to 1.19 eV), and to another sort of outcome in 3. On bare oxides alone, it found a lower one in 4 of 7. "], "members": [{"member": "Al(CH₃)₃", "note": "F* + Al(CH₃)₃ → CH₃* + AlF(CH₃)₂. Its own record lists a doubt.", "r²SCAN+rVV10": 0.71, "HSE06-D3(BJ)": 0.72, "rev-vdW-DF2": 0.62, "RPBE": 0.78, "ωB97M-V": 0.66}, {"member": "AlCl(CH₃)₂", "note": "F* + AlCl(CH₃)₂ → CH₃* + AlFCl(CH₃).", "r²SCAN+rVV10": 0.89, "HSE06-D3(BJ)": 0.89, "rev-vdW-DF2": 0.8, "RPBE": 0.94, "ωB97M-V": 0.84}, {"member": "B(CH₃)₃", "note": "F* + B(CH₃)₃ → CH₃* + BF(CH₃)₂.", "r²SCAN+rVV10": 1.25, "HSE06-D3(BJ)": 1.21, "rev-vdW-DF2": 1.16, "RPBE": 1.26, "ωB97M-V": 1.19}, {"member": "Ga(CH₃)₃", "note": "F* + Ga(CH₃)₃ → CH₃* + GaF(CH₃)₂. Its own record lists a doubt.", "r²SCAN+rVV10": 1.48, "HSE06-D3(BJ)": 1.48, "rev-vdW-DF2": 1.36, "RPBE": 1.49, "ωB97M-V": 1.45}, {"member": "In(CH₃)₃", "note": "F* + In(CH₃)₃ → CH₃* + InF(CH₃)₂.", "r²SCAN+rVV10": 1.51, "HSE06-D3(BJ)": 1.54, "rev-vdW-DF2": 1.39, "RPBE": 1.5, "ωB97M-V": 1.53}, {"member": "Si(CH₃)₄", "note": "F* + Si(CH₃)₄ → CH₃* + SiF(CH₃)₃.", "r²SCAN+rVV10": 1.2, "HSE06-D3(BJ)": 1.21, "rev-vdW-DF2": 1.14, "RPBE": 1.25, "ωB97M-V": 1.15}, {"member": "Zn(CH₃)₂", "note": "F* + Zn(CH₃)₂ → CH₃* + ZnF(CH₃).", "r²SCAN+rVV10": 1.71, "HSE06-D3(BJ)": 1.69, "rev-vdW-DF2": 1.59, "RPBE": 1.72, "ωB97M-V": 1.67}], "agreement": {"margin": 0.03, "all methods but RPBE": {"on_each_member's_sign": {"agree": 7, "disagree": 0}, "on_each_pair's_order": {"agree": 19, "disagree": 0, "too_close_to_tell": 2}}, "all methods": {"on_each_member's_sign": {"agree": 7, "disagree": 0}, "on_each_pair's_order": {"agree": 19, "disagree": 0, "too_close_to_tell": 2}}, "HSE06-D3(BJ) against r²SCAN+rVV10": {"on_each_member's_sign": {"agree": 7, "disagree": 0}, "on_each_pair's_order": {"agree": 19, "disagree": 0, "too_close_to_tell": 2}, "mean_difference": -0.00143, "mean_absolute_difference_as_percent_of_the_mean_size": 1.3, "mean_absolute_difference_in_changes_between_members_as_percent_of_their_mean_size": 6.2}, "rev-vdW-DF2 against r²SCAN+rVV10": {"on_each_member's_sign": {"agree": 7, "disagree": 0}, "on_each_pair's_order": {"agree": 19, "disagree": 0, "too_close_to_tell": 2}, "mean_difference": -0.0986, "mean_absolute_difference_as_percent_of_the_mean_size": 7.9, "mean_absolute_difference_in_changes_between_members_as_percent_of_their_mean_size": 6.0}, "ωB97M-V against r²SCAN+rVV10": {"on_each_member's_sign": {"agree": 7, "disagree": 0}, "on_each_pair's_order": {"agree": 20, "disagree": 0, "too_close_to_tell": 1}, "mean_difference": -0.0371, "mean_absolute_difference_as_percent_of_the_mean_size": 3.4, "mean_absolute_difference_in_changes_between_members_as_percent_of_their_mean_size": 6.4}, "RPBE against r²SCAN+rVV10": {"on_each_member's_sign": {"agree": 7, "disagree": 0}, "on_each_pair's_order": {"agree": 19, "disagree": 0, "too_close_to_tell": 2}, "mean_difference": 0.0271, "mean_absolute_difference_as_percent_of_the_mean_size": 2.4, "mean_absolute_difference_in_changes_between_members_as_percent_of_their_mean_size": 8.0}}}]}